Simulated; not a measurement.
{"formula": "BiO2", "space_group": "Pmc2_1", "property": "Bader charges", "method": {"name": "r²SCAN, with Bader's analysis of the density", "program": "our DFT code", "known_error": "In our tests on over 100 crystals, our DFT code's and VASP's mean charges of an element differed by 0.01 e in the median, and by about 0.3 e at most, in perchlorates, where our DFT code's match a calculation with all the electrons."}, "notes": ["Sites are numbered by element in the order of the structure's list, and are given only where an element's atoms differ by 0.05 e or more.", "A Bader charge is not an oxidation state: in a salt it's usually smaller, and in an alloy it also counts how the atoms share the space.", "Our own script averages the atoms' charges, and gives any maximum of the density on a bond between two like atoms of a non-metal or metalloid to those atoms.", "The values leave out spin–orbit coupling."], "caution": "The crystal's structure or ground state is in some doubt; see the notes after the results.", "values": {"mean_charges_e": {"Bi": 2.26, "O": -1.13}, "charges_of_unlike_sites_e": {"Bi1": 2.54, "Bi2": 2.54, "Bi3": 1.97, "Bi4": 1.99, "O1": -1.16, "O2": -1.13, "O3": -1.12, "O4": -1.16, "O5": -1.09, "O6": -1.14, "O7": -1.11, "O8": -1.12}, "mean_basin_volumes_Å3": {"Bi": 17.2, "O": 16.0}}, "structure": {"cell": {"a": 3.414, "b": 11.507, "c": 10.721}, "sites": [["Bi", "2a", 0, 0.1808, 0], ["Bi", "2a", 0, 0.3056, 0.482], ["Bi", "2b", 0.5, 0.0927, 0.6481], ["Bi", "2b", 0.5, 0.399, 0.1584], ["O", "2a", 0, -0.0089, 0.5462], ["O", "2a", 0, 0.2233, 0.657], ["O", "2a", 0, 0.3622, 1.0217], ["O", "2a", 0, 0.3518, 0.2986], ["O", "2b", 0.5, 0.1675, 0.8791], ["O", "2b", 0.5, 0.2076, 0.1286], ["O", "2b", 0.5, 0.1848, 0.4635], ["O", "2b", 0.5, 0.4125, 0.5274]], "relaxed_in": "r²SCAN", "starting_structure": "a calculated one from the Materials Project"}, "ground_state": {"method": "r²SCAN", "program": "our DFT code", "energy_above_hull_meV_per_atom": 136, "magnetic_order": "none"}, "notes_on_the_results": {"notes": ["The basins leave out 7% of the cell, where the density is under 0.001 electrons per bohr³.", "The remaining notes are on the crystal's structure and ground state.", "The crystal's relaxation moved far from the starting structure.", "The crystal lies 136 meV per atom above another structure of this formula, a measured one (COD 9009765) in space group C2/c.", "At its size, the gap in r²SCAN is typically 20 to 40% too narrow, by our tests, and can be under half the real one."]}, "run_times": {"this_property": ["Our DFT code, r²SCAN single point with Bader charges (24 atoms, 108 k-points): 19 s on 16 vCPUs (AMD EPYC)."]}}